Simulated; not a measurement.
{"formula": "RhSb3", "space_group": "Im-3", "property": "the elastic constants, and the bulk, shear and Young's moduli", "method": {"name": "small strains, starting from the crystal as relaxed in optB86b-vdW", "program": "VASP 6.6.1", "run_in": "optB86b-vdW", "as_run": ["VASP strained the relaxed crystal, in optB86b-vdW."], "in_general": "The cell is strained slightly along each independent direction, its atoms are relaxed, and the elastic constants are read from the stresses, in the ground state's own method and magnetic order. The moduli are Hill's means for a dense polycrystal at 0 K. They say how a perfect crystal gives at first, and nothing of when it yields or breaks. Our DFT code, VASP or ABINIT gives the forces and stresses, and our own scripts fit the constants to them. Outside our DFT code they also relax the atoms, and they correct VASP's stress for its cutoff."}, "notes": ["VASP strained the relaxed crystal, in optB86b-vdW."], "structure": {"cell": {"a": 9.322}, "sites": [["Rh", "8c", 0.25, 0.25, 0.25], ["Sb", "24g", 0, 0.1547, 0.3395]], "relaxed_in": "optB86b-vdW", "starting_structure": "a measured one from the Crystallography Open Database"}, "values": {"bulk_modulus_in_GPa": 93, "shear_modulus_in_GPa": 53, "Young's_modulus_in_GPa": 135}, "notes_on_the_results": {"notes": ["Elastic constants in GPa (atoms relaxed under strains of about 2%): C₁₁ = 181, C₁₂ = 49.0, C₄₄ = 46.3.", "A polycrystal, by Hill's mean: bulk modulus 93.1 GPa, shear modulus 53.4 GPa, Young's modulus 135 GPa, Poisson's ratio 0.26."]}, "run_times": {"this_calculation": ["The learned potential PET-OMat, finite-difference Hessian to precondition DFT's relaxation, 2 runs (16 atoms): 10 to 11 s each on 4 vCPUs (AMD EPYC).", "VASP, optB86b-vdW relaxation in a fixed cell for the elastic constants, 2 runs (16 atoms, 7×7×7 k-mesh): 43 min (3 steps) and 1.8 h (18 steps) on 32 vCPUs (AMD EPYC).", "Together these used 80 vCPU-hours."]}}